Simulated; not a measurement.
{"formula": "Y2Ni4AuAs3", "space_group": "P-4m2", "property": "Bader charges", "method": {"name": "r²SCAN, with Bader's analysis of the density", "program": "our DFT code", "known_error": "In our tests on over 100 crystals, our DFT code's and VASP's mean charges of an element differed by 0.01 e in the median, and by about 0.3 e at most, in perchlorates, where our DFT code's match a calculation with all the electrons."}, "notes": ["Sites are numbered by element in the order of the structure's list, and are given only where an element's atoms differ by 0.05 e or more.", "A Bader charge is not an oxidation state: in a salt it's usually smaller, and in an alloy it also counts how the atoms share the space.", "Our own script averages the atoms' charges, and gives any maximum of the density on a bond between two like atoms of a non-metal or metalloid to those atoms.", "Electrons between the atoms, as in an electride, count as an atom's unless the density has a maximum there.", "The values leave out spin–orbit coupling."], "structure": {"cell": {"a": 4.069, "c": 9.76}, "sites": [["Y", "2g", 0, 0.5, 0.242], ["Ni", "1a", 0, 0, 0], ["Ni", "1b", 0.5, 0.5, 0], ["Ni", "2g", 0, 0.5, 0.641], ["Au", "1c", 0.5, 0.5, 0.5], ["As", "1d", 0, 0, 0.5], ["As", "2g", 0, 0.5, 0.8721]], "relaxed_in": "r²SCAN", "starting_structure": "a calculated one from the Alexandria database"}, "values": {"mean_charges_e": {"Y": 1.78, "Ni": -0.19, "Au": -0.75, "As": -0.69}, "charges_of_unlike_sites_e": {"Ni1": -0.15, "Ni2": -0.14, "Ni3": -0.23, "As1": -0.46, "As2": -0.8}, "mean_basin_volumes_Å3": {"Y": 15.0, "Ni": 13.3, "Au": 20.5, "As": 19.2}}, "ground_state": {"method": "r²SCAN", "program": "our DFT code", "energy_above_hull_meV_per_atom": 87, "magnetic_order": "none"}, "run_times": {"this_property": ["Our DFT code, r²SCAN single point with Bader charges (10 atoms, 576 k-points): 58 s on 4 vCPUs (Intel Xeon)."]}}